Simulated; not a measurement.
{"material": "amorphous SiO₂/largely crystalline HfO₂ with an oxide layer of 75% Sr and 25% Eu", "family": "dipole layers between amorphous silica and largely crystalline hafnia", "design": {"dopant": "Eu", "codopant": "Sr", "share": 75}, "added_cations_1e14_per_cm2": {"Eu": 1.81, "Sr": 5.44}, "method": "Learned potentials made this structure. NEP89 quenched the two films, and PET-MAD relaxed them, and then, with every mass set to 25 u, melted the middle of the stack at 5000 K, held it at 3200 K for 4.5 ps, cooled it to 1400 K in 9 ps and then to 100 K, and relaxed it. r²SCAN in VASP at 420 eV (PAW, Γ point, dipole correction) then relaxed it for up to 12 steps, towards 0.12 eV/Å. Atoms tagged 0 stayed where the potentials put them, and those tagged 2 moved as one body. A threshold shift is the vacuum step of a blank, which is the same stack with a layer of HfO₂, less this stack's. The learned potential is poor for open 4f shells, so it melted Y in place of Eu, and only the DFT relaxation tells the two apart. There Eu is trivalent, with its 4f electrons held in the core, so their levels are left out of the gap. Our DFT code has no PAW file of Eu, Gd or Yb with 4f in the core, so VASP calculated these cells. The undoped ones are our DFT code's.", "check_against_measurements": "This method missed its check: for six elements, differences between mean shifts were 0.32 V off, where 0.25 was allowed and predicting no change gives 0.44. That supports a large change's direction, and not its size. The other quantities are unchecked. No measured shift was compared for Eu. Measured with Sr alone, in other stacks: the most negative of five caps of unknown dose (Kirsch et al., Applied Physics Letters, 2008), whose shifts were 0.25 to 0.6 V in size (Sivasubramani et al., VLSI Symposium 2007).", "limits": "There is no silicon channel, gate metal or fixed charge, and the layer was put at the interface by hand. The potentials have no explicit long-range electrostatics. PET-MAD's energies favour large dipoles more than r²SCAN's do, so it probably exaggerates differences between layers. The slab's free faces can set its gap. The melt's height is fixed by an assumed volume for each oxide, which the added thickness mostly repeats.", "note": "This is one small glass. Its step scatters from glass to glass by 0.6 to 1.2 V, depending on the layer, so only the mean of many is a prediction. A state's shares are of its weight inside VASP's PAW spheres, and another division would give other shares.", "zero_of_the_shifts": "The blank only adds HfO₂ to HfO₂, which should shift nothing, yet its vacuum step lies 0.26 ± 0.05 V from that of the stack with no layer, for an unknown cause. So the zero of these shifts is unsure by about that much, and those from the blank were mostly more negative than the measured ones.", "threshold_shift_of_all_cells_V": {"mean": -1.008, "standard_error": 0.083, "cells": 128, "mean_from_the_stack_with_no_layer": -0.743}, "r2SCAN": {"vacuum_step_hafnia_less_silica_eV": 1.169, "slab_gap_eV": 2.976, "highest_filled_state_shares": {"Si": 0.0, "O": 0.93, "Hf": 0.06, "Sr": 0.01, "Eu": 0.0}, "lowest_empty_state_shares": {"Si": 0.34, "O": 0.61, "Hf": 0.0, "Sr": 0.05, "Eu": 0.0}, "threshold_shift_V": -2.588, "largest_force_left_eV_per_angstrom": 0.101, "dopants": {"Eu": {"effective_coordination_number": 5.03, "oxygen_bond_angstrom": 2.335, "share_of_its_oxygens_on_Si": 0.55, "share_of_its_oxygens_on_Hf": 0.55}, "Sr": {"effective_coordination_number": 4.96, "oxygen_bond_angstrom": 2.512, "share_of_its_oxygens_on_Si": 0.56, "share_of_its_oxygens_on_Hf": 0.52}}, "Si_O_Si_bridges": 42, "oxygens_on_one_Si": 12, "O_O_bonds": 0}, "structure_from_the_learned_potentials": {"cell_angstrom": [10.5, 10.5, 29.0], "elements": "Si O O Si Si Si Si O O Si Si O Si O O O O O O Si O O Si O O O O Si O Si O Si O O O O O O Si O O O Si O Si O Si Si O Si O Si Si O O Si O O O O O O O Si O Si O O O O O O O O O Hf Hf Hf O O O Hf O Hf O Hf O Hf Hf Hf O O O Hf O O Hf Hf O O Hf Hf O O O Hf O O Hf O O Hf O O O O O Hf Hf O O Hf O O Hf O O Hf Hf O O O O O O O O O O O Hf O O O Sr O O O O Sr Sr Sr Eu O O Eu Sr O O Sr O", "tags": "00011000001101010111011001100101111101110100111110001101111001001010101012121222221222212211211211212121112211121121212211221222211121121121112211111111111111111", "positions_angstrom": [[0.76, 0.581, 5.802], [4.452, 4.374, 7.968], [8.65, 3.185, 6.691], [3.494, 1.679, 15.243], [10.114, 4.563, 10.456], [4.683, 7.5, 6.502], [5.706, 1.906, 5.895], [0.191, 9.733, 6.509], [2.17, 0.05, 5.15], [8.631, 1.666, 6.102], [6.177, 7.201, 10.505], [4.57, 7.057, 10.238], [9.533, 9.768, 7.652], [8.696, 7.523, 12.653], [4.379, 6.017, 5.889], [1.055, 3.925, 10.933], [1.183, 1.844, 6.728], [1.641, 0.221, 10.684], [9.758, 2.728, 13.511], [8.601, 3.596, 12.875], [5.341, 3.475, 5.63], [5.65, 10.112, 9.215], [1.441, 7.392, 14.797], [3.704, 10.429, 7.405], [3.813, 7.754, 7.858], [4.138, 10.198, 11.404], [10.191, 6.135, 10.932], [9.352, 4.511, 7.295], [2.787, 3.875, 5.992], [2.535, 3.72, 11.681], [4.206, 8.718, 5.511], [7.558, 6.358, 12.968], [10.35, 9.76, 9.055], [6.517, 6.622, 14.112], [8.642, 5.164, 13.423], [6.465, 0.889, 11.428], [7.197, 1.58, 5.352], [6.375, 8.66, 11.189], [3.183, 4.41, 9.017], [6.741, 6.049, 11.529], [8.646, 0.603, 7.345], [3.704, 4.056, 10.512], [1.56, 3.396, 6.939], [2.054, 3.38, 8.484], [3.269, 7.3, 9.283], [0.132, 8.738, 11.433], [10.213, 7.297, 12.101], [3.113, 0.858, 10.91], [2.14, 8.348, 9.75], [7.62, 7.162, 7.65], [9.89, 1.242, 5.109], [4.726, 0.668, 8.435], [5.718, 10.119, 10.87], [2.817, 2.104, 11.891], [8.622, 8.436, 7.647], [0.94, 9.349, 10.171], [7.05, 6.919, 9.156], [3.859, 1.467, 9.56], [3.057, 7.154, 14.939], [9.582, 4.357, 8.891], [0.354, 4.46, 6.66], [0.556, 6.354, 15.71], [4.675, 0.869, 5.175], [4.265, 4.461, 6.344], [8.897, 3.789, 11.221], [3.661, 10.243, 5.78], [2.516, 5.878, 9.09], [8.454, 5.859, 7.066], [0.806, 7.055, 13.267], [5.608, 1.663, 7.512], [2.734, 4.551, 12.995], [6.298, 7.531, 6.763], [7.126, 0.25, 18.849], [6.51, 1.576, 23.889], [7.723, 8.526, 19.989], [5.072, 1.574, 22.363], [5.502, 1.521, 18.024], [10.327, 5.07, 22.359], [6.184, 10.323, 22.076], [8.955, 5.069, 23.827], [3.658, 6.83, 21.883], [10.322, 1.574, 22.36], [5.987, 5.124, 16.441], [5.07, 8.576, 22.368], [3.656, 10.328, 21.88], [7.657, 10.323, 23.461], [8.916, 3.314, 21.875], [3.557, 6.909, 19.7], [7.66, 6.822, 23.461], [7.661, 3.319, 23.459], [3.747, 1.474, 16.855], [0.102, 3.95, 17.856], [3.699, 8.58, 23.841], [8.238, 0.21, 16.746], [5.01, 6.974, 18.3], [8.91, 6.824, 21.876], [3.387, 10.356, 19.722], [8.856, 10.311, 19.756], [1.258, 8.575, 23.888], [9.786, 5.027, 20.231], [2.407, 6.824, 23.465], [9.22, 3.218, 19.21], [6.193, 3.323, 22.068], [9.899, 1.543, 20.23], [7.301, 3.509, 18.877], [3.436, 3.346, 19.831], [0.944, 3.322, 22.068], [6.516, 5.07, 23.888], [0.916, 8.584, 18.58], [7.548, 6.362, 18.525], [2.397, 7.293, 17.901], [2.409, 3.322, 23.462], [9.803, 9.785, 18.015], [2.312, 8.606, 20.089], [0.936, 6.824, 22.075], [4.837, 8.614, 20.277], [0.934, 10.325, 22.074], [9.008, 6.835, 19.77], [2.405, 10.325, 23.465], [8.951, 8.574, 23.831], [6.596, 1.336, 16.419], [6.259, 8.605, 18.649], [3.7, 1.575, 23.837], [3.665, 3.321, 21.879], [6.01, 4.999, 18.387], [6.185, 6.825, 22.077], [1.264, 5.072, 23.888], [10.321, 8.575, 22.361], [5.076, 5.072, 22.364], [1.277, 8.963, 15.209], [9.148, 1.759, 17.725], [10.188, 8.61, 20.261], [8.907, 10.325, 21.874], [2.409, 5.071, 19.351], [4.828, 1.493, 20.142], [6.511, 8.573, 23.891], [2.35, 1.692, 19.591], [4.425, 2.854, 14.631], [1.258, 1.578, 23.889], [10.304, 6.892, 18.222], [1.357, 5.488, 17.552], [4.669, 3.391, 18.279], [3.704, 5.073, 23.833], [8.95, 1.569, 23.834], [8.011, 6.696, 16.092], [1.86, 1.831, 15.049], [4.739, 10.01, 18.135], [2.598, 4.613, 16.3], [7.212, 8.85, 16.894], [6.354, 1.148, 14.017], [0.258, 0.402, 13.79], [1.12, 1.653, 17.457], [3.359, 9.231, 16.187], [3.981, 0.198, 14.669], [4.848, 5.147, 20.234], [4.34, 5.067, 15.029], [6.317, 3.247, 10.758], [2.153, 10.02, 17.919], [7.073, 3.162, 12.936], [0.911, 4.132, 14.539], [8.716, 0.179, 14.888]]}, "structure_after_r2SCAN": {"cell_angstrom": [10.5, 10.5, 29.0], "elements": "Si O O Si Si Si Si O O Si Si O Si O O O O O O Si O O Si O O O O Si O Si O Si O O O O O O Si O O O Si O Si O Si Si O Si O Si Si O O Si O O O O O O O Si O Si O O O O O O O O O Hf Hf Hf O O O Hf O Hf O Hf O Hf Hf Hf O O O Hf O O Hf Hf O O Hf Hf O O O Hf O O Hf O O Hf O O O O O Hf Hf O O Hf O O Hf O O Hf Hf O O O O O O O O O O O Hf O O O Sr O O O O Sr Sr Sr Eu O O Eu Sr O O Sr O", "tags": "00011000001101010111011001100101111101110100111110001101111001001010101012121222221222212211211211212121112211121121212211221222211121121121112211111111111111111", "positions_angstrom": [[0.76, 0.581, 5.802], [4.452, 4.374, 7.968], [8.65, 3.185, 6.691], [3.041, 1.566, 15.314], [10.013, 4.474, 10.48], [4.683, 7.5, 6.502], [5.706, 1.906, 5.895], [0.191, 9.733, 6.509], [2.17, 0.05, 5.15], [8.631, 1.666, 6.102], [6.154, 7.158, 10.507], [4.546, 7.013, 10.216], [9.533, 9.768, 7.652], [8.618, 7.491, 12.562], [4.379, 6.017, 5.889], [0.931, 3.777, 10.924], [1.183, 1.844, 6.728], [1.636, 0.188, 10.64], [9.483, 2.588, 13.456], [8.377, 3.524, 12.832], [5.341, 3.475, 5.63], [5.654, 10.109, 9.197], [1.055, 7.307, 14.886], [3.704, 10.429, 7.405], [3.813, 7.754, 7.858], [4.128, 10.156, 11.375], [10.142, 6.042, 10.931], [9.352, 4.511, 7.295], [2.787, 3.875, 5.992], [2.402, 3.66, 11.7], [4.206, 8.718, 5.511], [7.502, 6.345, 12.991], [10.338, 9.761, 9.051], [6.532, 6.709, 14.152], [8.538, 5.087, 13.357], [6.44, 0.861, 11.437], [7.197, 1.58, 5.352], [6.357, 8.627, 11.148], [3.167, 4.413, 9.03], [6.664, 6.017, 11.548], [8.646, 0.603, 7.345], [3.596, 4.069, 10.548], [1.56, 3.396, 6.939], [2.054, 3.38, 8.484], [3.25, 7.288, 9.274], [0.111, 8.648, 11.393], [10.138, 7.226, 12.073], [3.096, 0.821, 10.911], [2.117, 8.33, 9.716], [7.62, 7.162, 7.65], [9.89, 1.242, 5.109], [4.726, 0.668, 8.435], [5.718, 10.088, 10.863], [2.815, 2.071, 11.881], [8.622, 8.436, 7.647], [0.918, 9.318, 10.172], [7.035, 6.887, 9.146], [3.86, 1.46, 9.563], [2.653, 7.054, 15.111], [9.582, 4.357, 8.891], [0.354, 4.46, 6.66], [0.094, 6.28, 15.732], [4.675, 0.869, 5.175], [4.265, 4.461, 6.344], [8.737, 3.722, 11.174], [3.661, 10.243, 5.78], [2.492, 5.876, 9.036], [8.454, 5.859, 7.066], [0.638, 6.947, 13.295], [5.608, 1.663, 7.512], [2.484, 4.493, 13.019], [6.298, 7.531, 6.763], [6.59, 0.294, 18.939], [5.906, 1.58, 23.962], [7.164, 8.562, 20.11], [4.468, 1.578, 22.436], [4.949, 1.478, 18.124], [9.723, 5.074, 22.432], [5.58, 10.327, 22.149], [8.351, 5.073, 23.9], [3.054, 6.834, 21.957], [9.718, 1.578, 22.433], [5.566, 5.174, 16.55], [4.466, 8.58, 22.442], [3.052, 10.332, 21.954], [7.053, 10.327, 23.534], [8.312, 3.318, 21.949], [2.97, 6.915, 19.786], [7.056, 6.826, 23.534], [7.057, 3.323, 23.532], [3.222, 1.413, 16.939], [-0.433, 3.961, 17.969], [3.095, 8.584, 23.914], [7.697, 0.246, 16.879], [4.385, 6.994, 18.349], [8.306, 6.828, 21.95], [2.805, 10.356, 19.822], [8.28, 10.304, 19.874], [0.654, 8.579, 23.961], [9.228, 5.055, 20.303], [1.803, 6.828, 23.539], [8.699, 3.226, 19.309], [5.589, 3.327, 22.141], [9.316, 1.534, 20.31], [6.818, 3.646, 18.992], [2.912, 3.344, 19.902], [0.34, 3.326, 22.141], [5.912, 5.074, 23.962], [0.329, 8.589, 18.665], [6.892, 6.489, 18.696], [1.786, 7.285, 17.996], [1.805, 3.326, 23.535], [9.231, 9.807, 18.109], [1.73, 8.604, 20.165], [0.332, 6.828, 22.148], [4.258, 8.591, 20.358], [0.33, 10.329, 22.148], [8.434, 6.851, 19.874], [1.801, 10.329, 23.538], [8.347, 8.578, 23.904], [6.046, 1.33, 16.518], [5.709, 8.554, 18.775], [3.096, 1.579, 23.91], [3.061, 3.325, 21.953], [5.463, 5.02, 18.498], [5.581, 6.829, 22.151], [0.66, 5.076, 23.961], [9.717, 8.579, 22.434], [4.472, 5.076, 22.437], [0.828, 8.87, 15.263], [8.603, 1.821, 17.781], [9.614, 8.595, 20.333], [8.303, 10.329, 21.947], [1.869, 5.062, 19.405], [4.247, 1.497, 20.216], [5.907, 8.577, 23.964], [1.806, 1.714, 19.651], [3.976, 2.751, 14.72], [0.654, 1.582, 23.963], [9.689, 6.904, 18.258], [0.801, 5.471, 17.643], [4.177, 3.381, 18.352], [3.1, 5.077, 23.906], [8.346, 1.573, 23.907], [7.647, 6.745, 16.309], [1.418, 1.746, 15.068], [4.193, 9.991, 18.271], [2.044, 4.508, 16.44], [6.655, 8.879, 17.032], [5.953, 1.175, 14.106], [-0.218, 0.267, 13.946], [0.614, 1.69, 17.505], [2.936, 9.151, 16.379], [3.565, 0.102, 14.758], [4.275, 5.158, 20.304], [3.859, 4.966, 15.214], [6.159, 3.179, 10.722], [1.582, 10.016, 18.028], [6.826, 3.172, 12.908], [0.552, 4.072, 14.524], [8.212, 0.19, 15.023]]}, "run_times": ["melt and quench of 2 cells with the learned potential PET-MAD, 64 runs (161 atoms): 1,931 to 5,747 s each on 4 vCPUs (AMD EPYC, Intel Xeon).", "r²SCAN relaxation in VASP, 128 runs (161 atoms): 1,063 to 5,224 s each on 16 vCPUs (AMD EPYC, Intel Xeon).", "HSE06 single point in VASP, 4 runs (161 atoms): 1,303 to 2,457 s each on 16 vCPUs (AMD EPYC, Intel Xeon)."]}